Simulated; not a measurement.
{"formula": "Ag2Co2F7", "space_group": "I4_1/amd", "property": "orbital make-up of the electronic states", "method": {"name": "r²SCAN+U (U = 2.3 eV on Co), with Löwdin's projections of the states", "program": "our DFT code", "known_error": "In our tests on eleven compounds of Cr to Ni, VASP's U, which acts on other orbitals than our DFT code's, gave the d states 1 to 9 points more of the valence edge, in one made the lowest empty state another band's, and moved the d states' centre up by up to 0.4 eV and the anion's p down by up to 0.6 in the five where those were compared, while another choice of orbitals often changes a share by 10 to 60% of itself."}, "notes": ["Our DFT code projects the states on free atoms' orbitals, made orthogonal by Löwdin's method, and our own script averages over energy, so counts and shares are approximate.", "A shell's centre is the mean energy of the middle 80% of its filled states, over all its element's atoms, and its marks are the means around their 10% and 90% points. Its count includes its share of the bonds, so a formally empty shell has one too.", "What a shell has below the lowest energy that is counted, as in the 2s bands of N, O and F, is left out, so its count can be short.", "Energies are from the Fermi level, and states are counted down to −12 eV. A shell may have gaps between its marks, so its centre is a mean and needn't be a level. Weight in a distant band can pull a mark far out, and the centre too.", "The U lowers the filled states of the shell that it acts on and raises the empty ones, so these figures depend on its size.", "Densities of states are of both spins, and are converged to about 5%, except beside narrow peaks and in dips. Those at the Fermi level are averaged over about 0.1 eV, so beside a steep edge they take in its tail.", "The rest of the states lies in shells that aren't named, such as most elements' outer s, or in no orbital, as between the atoms. Most metals' empty p shells aren't projected on, so their neighbours' counts and shares take in part of that weight.", "The remaining notes are on the crystal's structure and ground state.", "r²SCAN+U can choose the wrong magnetic order, or give one to a crystal that really has none.", "With a U, an order of the d orbitals can distort a crystal far more than it really does."], "caution": "The crystal's structure or ground state is in some doubt; see the notes after the results.", "values": {"filled_shells": {"Ag 4d": {"electrons_per_atom": 9.8, "centre_eV": -1.32, "lower_mark_eV": -3.2, "upper_mark_eV": -0.6}, "Co 3d": {"electrons_per_atom": 7.0, "centre_eV": -3.28, "lower_mark_eV": -6.3, "upper_mark_eV": -0.5}, "F 2p": {"electrons_per_atom": 5.7, "centre_eV": -4.23, "lower_mark_eV": -6.0, "upper_mark_eV": -2.0}}, "states_at_the_fermi_level_per_eV_per_atom": 0.5, "mean_states_per_eV_per_atom_in_ranges_from_the_fermi_level": {"−1.5 to 0 eV": 1.23, "−0.3 to 0 eV": 0.94, "0 to 0.3 eV": 0.29, "0 to 1.5 eV": 0.06}, "shares_at_the_fermi_level_percent": {"Co 3d": 43, "Ag 4d": 35, "F 2p": 20, "the rest": 1}, "states_at_the_fermi_level_per_eV_per_atom_of_its_element": {"Ag 4d": 0.96, "Co 3d": 1.18, "F 2p": 0.16}}, "structure": {"origin_choice": 2, "cell": {"a": 7.412, "c": 10.355}, "sites": [["Ag", "8c", 0, 0, 0], ["Co", "8d", 0, 0, 0.5], ["F", "4a", 0, 0.75, 0.125], ["F", "8e", 0, 0.25, 0.1795], ["F", "16g", 0.3009, 0.5509, 0.875]], "relaxed_in": "r²SCAN+U (U = 2.3 eV on Co)", "starting_structure": "a guess, made by putting other elements into another crystal's structure, and relaxing or resizing it with learned potentials"}, "ground_state": {"method": "r²SCAN+U", "program": "our DFT code", "energy_above_hull_meV_per_atom": 0, "magnetic_order": "antiferromagnetic"}, "notes_on_the_results": {"notes": ["Within 1.5 eV of the Fermi level the density of states, per eV and atom and averaged over about 0.1 eV, is highest (2.64) at −1.45 eV. It stays above half of that from −1.63 to −1.32 eV, which reaches beyond those 1.5 eV. Within 1.5 eV of the Fermi level it is lowest (0.000) at +1.45 eV.", "The remaining notes are on the crystal's structure and ground state.", "The crystal's relaxation began in space group Fd-3m with 22 atoms in the primitive cell, and didn't keep that symmetry.", "The electrons with a U may settle in several states, and this is the lowest that a search found in this cell.", "The ground state's Fermi level lies about 0.3 eV below a gap of about 2.2 eV, with 2 holes between them for every 22 atoms.", "The crystal comes out as a metal with its U, which suits insulators: a U favours moments, and an order of charges or orbitals that would open a gap can be missed."]}, "run_times": {"this_property": ["Our DFT code, r²SCAN+U single point with density of states (22 atoms, 7×7×7 k-mesh, 13×13×13 k-mesh for the density of states, spin-polarised): 9.5 min on 16 vCPUs (AMD EPYC)."]}}